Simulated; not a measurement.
{"formula": "CaZnF4", "space_group": "I4_1/a", "property": "point defect", "of": {"defect": "F vacancy"}, "method": {"name": "r²SCAN supercell at one k-point, searched from several starting structures in PBEsol, corrected for its size, and set against HSE06's band edges", "program": "VASP 6.6.1, with our DFT code for the band edges and the permittivity, and pydefect 0.10.1 for the correction", "known_error": "Seven anion vacancies' levels were 0.6 eV from measured ones on average; formation energies were 0.5 eV off for Schottky and Frenkel pairs, nearly all in halides, and a like calculation of neutral oxygen vacancies was 0.8 eV off."}, "notes": ["Charges from +1 to −1 were calculated, in a supercell of 60 atoms whose images lie 10.0 Å apart. There, at one mean-value k-point, away from Γ, VASP relaxed seven defect structures with PBEsol, and then, with r²SCAN, the best at each charge that the defect held. A relaxation stops, often at its first step in the second functional, once it is predicted to gain under 4 meV more in the first or 8 meV in the second, and that gain is counted. One that runs out of steps may have up to 50 meV left. The size correction (after Kumagai and Oba) uses a static permittivity of 10.9 to 13.0 by axis.", "The remaining notes are on the crystal's structure and ground state.", "The gap of a halide in r²SCAN is typically 25 to 35% too narrow, by our tests."], "caution": "Some of these results are doubtful; see the notes after them.", "structure": {"origin_choice": 2, "cell": {"a": 5.256, "c": 10.988}, "sites": [["Ca", "4a", 0, 0.25, 0.125], ["Zn", "4b", 0, 0.25, 0.625], ["F", "16f", 0.1795, 0.0095, 0.2857]], "relaxed_in": "r²SCAN", "starting_structure": "a measured one from the Crystallography Open Database"}, "values": {"host_band_gap_eV": 7.75, "stable_charges": [1, -1], "transition_levels": [{"charges": "+1/-1", "above_valence_band_eV": 5.79, "below_conduction_band_eV": 1.97}], "formation_energy_with_fermi_level_at_valence_band_top_eV": {"+1": -4.13, "0": 1.98, "-1": 7.44}, "formation_energy_with_fermi_level_in_mid_gap_eV": -0.26, "growth_for_these_energies": {"favours_the_defect": "most", "chemical_potentials_from_elements_at_0_K_eV": {"F": -3.89}, "in_equilibrium_with": ["the phases into which the crystal would decompose, in its place", "elemental Zn", "solid ZnF₂ from the Materials Project"]}, "opposite_growth": {"chemical_potentials_from_elements_at_0_K_eV": {"F": -1.09}, "in_equilibrium_with": ["the phases into which the crystal would decompose, in its place", "F₂ gas at 1000 K and 1 bar"], "adds_to_formation_energy_eV": 2.8}, "capture_of_a_carrier": {"charge_before": -1, "captures": "hole", "zero_phonon_line_eV": 5.46, "relaxation_energy_eV": 2.55, "mean_phonon_energy_meV": 34, "huang_rhys_factor": 76.1, "classical_barrier_to_nonradiative_capture_eV": 0.82, "emission_peak_if_radiative_eV": 2.9, "emission_width_at_300_K_eV": 0.91}}, "ground_state": {"method": "r²SCAN", "program": "our DFT code", "energy_above_hull_meV_per_atom": 13, "magnetic_order": "none"}, "notes_on_the_results": {"notes": ["Aligned by the mean electrostatic potential, HSE06's valence-band top lies 1.22 eV below r²SCAN's, and its conduction-band bottom 0.50 eV above r²SCAN's, whose gap is 6.03 eV with the supercell's settings. Unless it is said below, a deep level stays put while those edges move, so its depth changes by that edge's shift.", "The level (+1/−1) takes more than one electron at once (negative U), and there the charge 0 lies 0.33 eV higher.", "At a charge of +1, its nearest Zn (at first 1.93 Å away) moves about 0.6 Å outwards, and its nearest Ca (at first 2.32 Å away) moves about 0.15 Å outwards. At a charge of −1, one Zn atom nearby moves 1.3 Å towards the site, and then has 3 F at 1.99 Å and 1 Zn at 2.35 Å.", "These energies put the crystal 13 meV per atom above its competing phases of other formulas, which is within the functional's error, so it is taken as level with them, which narrows the chemical potentials' range or fixes them.", "At a charge of −1 the defect can capture a hole from the valence-band top, which frees 5.46 eV. The atoms then move, by 11.3 amu^½ Å in mass-weighted distance, and give 2.55 eV to phonons, so the emission peaks at 2.90 eV. Of that relaxation, 0.76 eV is the correction for the cell's size, mostly for the ions' polarisation beyond it. The motion and its forces are only those within the cell. By the forces that set off that motion, the phonons' mean energy is 34 meV, and so the Huang–Rhys factor is 76. That makes the band 0.69 eV wide at half its height in the cold, and 0.91 eV at 300 K. The two states' parabolas cross 0.82 eV up, which is the classical barrier to capture without light. Any error in HSE06's gap passes into these energies. This capture is at the level (0/−1), 5.46 eV above the valence-band top and 2.30 eV below the conduction-band bottom. That isn't among the levels above, since the state at a charge of 0 misses being stable by 0.33 eV where it comes nearest. In that state, with one unpaired electron and 59% of the atoms' spin on one Zn, its nearest Zn (at first 1.93 Å away) moves about 0.3 Å inwards, and its nearest Ca (at first 2.32 Å away) moves about 0.05 Å outwards. Stiff modes rule the phonons' mean energy, so the Huang–Rhys factor is a lower bound. The hole is taken from its band's edge, though by this method it first traps itself in this crystal, by 1.55 eV, which would lower the zero-phonon line by as much. In our tests in GaN, this method's emission peaks were 0.15 to 0.9 eV too low.", "F₂ is taken as no richer than at 1000 K and 1 bar, and all else is at 0 K. With the Fermi level less than 4.13 eV above the valence-band top, or less than 0.32 eV below the conduction-band bottom, its energy is below zero, so it would form until it had pushed the Fermi level back.", "Only the nearest neighbours are listed, so longer bonds may be left out. HSE06 often makes so wide a gap too narrow, by a few tenths of an eV or, in the widest, by over 2 eV, so levels may lie further from one edge or both than is given, and one just inside the true gap may be missed. The edges' error also passes into the formation energies of charged states, and of those with a shallow or localised carrier.", "The remaining notes are on the crystal's structure and ground state.", "Learned potentials relaxed some other structures of this formula and put them higher, and DFT didn't calculate them, so one may still be lower."]}, "run_times": {"this_property": ["Our DFT code, r²SCAN single point (12 atoms, 75 k-points): 7 s on 4 vCPUs (AMD EPYC).", "Our DFT code, HSE06 single point (12 atoms, 32 k-points): 13 s on 16 vCPUs (AMD EPYC).", "Our DFT code, r²SCAN single point with band energies (12 atoms, 128 k-points, bands at 4 k-points): 6 s on 4 vCPUs (AMD EPYC).", "Our DFT code, r²SCAN DFPT Γ-point phonons, permittivity and Born charges with their ground state (12 atoms, 75 k-points, further k-points of its own for the field's response): 14 s on 16 vCPUs (AMD EPYC).", "pydefect, finite-size charge corrections, 7 runs: 2 to 4 s each on 4 vCPUs (AMD EPYC), summing to 19 s.", "Its runs, timed or not, include those on the perfect crystal, and any on an element, but not those behind its hull of competing phases."]}}